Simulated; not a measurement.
{"formula": "Ba4Cu", "space_group": "I4/m", "property": "plasma frequency and Fermi velocity", "method": {"name": "r²SCAN", "program": "The DFT code and BoltzTraP2 26.3.1", "known_error": "In our tests on 28 metals, its plasma frequencies missed the measured ones by 13% in the median and were mostly too high, most of all in the magnets Fe and FeSn, at 1.7 and 2.6 times the measured."}, "notes": ["BoltzTraP2 interpolated the bands from 160 irreducible k-points. The sums over the Fermi surface are at 300 K, without spin–orbit coupling. The plasma frequency is Drude's, unscreened. All electrons are taken to have one mean free path λ, which isn't calculated. Correlations that make electrons heavier are left out.", "These are the figures of the magnetic order that is given, and can change much with that order."], "caution": "The crystal's structure or ground state is in some doubt; see the notes after the results.", "values": {"plasma_frequency_eV": 1.74, "rms_fermi_velocity_1e5_m_per_s": 2.55, "resistivity_times_mean_free_path_1e-16_ohm_m2": 45.0, "lowest_plasma_frequency_eV": 1.28, "highest_plasma_frequency_eV": 2.41, "resistivity_times_mean_free_path_along_best_axis_1e-16_ohm_m2": 25.4, "resistivity_times_mean_free_path_along_worst_axis_1e-16_ohm_m2": 73.1}, "structure": {"cell": {"a": 10.87, "c": 4.184}, "sites": [["Ba", "8h", 0.2529, 0.4461, 0], ["Cu", "2a", 0, 0, 0]], "relaxed_in": "r²SCAN", "starting_structure": "a guess, made by putting other elements into a known structure and scaling its cell"}, "ground_state": {"method": "r²SCAN", "program": "dft", "energy_above_hull_meV_per_atom": 61, "magnetic_order": "antiferromagnetic", "kind_of_order_is_decided_in_this_method": false}, "notes_on_the_results": {"notes": ["The plasma frequency is 1.28 eV in the ab plane and 2.41 along c, with a root mean square of 1.74. On their own k-mesh, these sums have 0.88 states per eV and atom at the Fermi level.", "The resistivity times λ is 73.1 × 10⁻¹⁶ Ω m² in the ab plane and 25.4 along c, with a harmonic mean of 45.0.", "The remaining notes are on the crystal's structure and ground state.", "Another structure of this formula, one from Alexandria in space group Cmce, lies 36 meV per atom below the crystal.", "The magnetic order is undecided, since the lowest states are too close to rank with confidence. Only some starts reach its moments, and DFT often gives such a metal moments that the real one lacks, so this one's may not be real."]}, "run_times": {"this_property": ["r²SCAN single point with band energies, 5 runs (10 atoms, 192 k-points, spin-polarised): from 43 s (bands at 27 k-points) to 80 s (bands at 320 k-points) on 16 vCPUs, summing to 5.2 min.", "BoltzTraP2, band interpolation and Boltzmann transport, 3 runs (10 atoms): from 3 s (16 bands, 27 irreducible k-points) to 3 s (14 bands, 160 irreducible k-points) on 4 vCPUs (AMD EPYC), summing to 9 s.", "Together these used 83 vCPU-minutes."]}}